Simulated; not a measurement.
{"formula": "CaZnF4", "space_group": "I4_1/amd", "property": "orbital make-up of the electronic states", "method": {"name": "r²SCAN, with Löwdin's projections of the states", "program": "our DFT code", "known_error": "In our tests on 61 crystals, our DFT code and VASP agreed within 0.05 eV on a centre and 1 point on a share nine times in ten, but another choice of orbitals often changes a share by 10 to 60% of itself, and typically moves a centre by 0.1 eV, or by 0.3 for an early metal's d and 0.7 for a metal's p."}, "notes": ["Our DFT code projects the states on free atoms' orbitals, made orthogonal by Löwdin's method, and our own script averages over energy, so counts and shares are approximate.", "A shell's centre is the mean energy of the middle 80% of its filled states, over all its element's atoms, and its marks are the means around their 10% and 90% points. Its count includes its share of the bonds, so a formally empty shell has one too.", "What a shell has below the lowest energy that is counted, as in the 2s bands of N, O and F, is left out, so its count can be short.", "In our tests against measurement (in arXiv:1505.05245 and arXiv:2007.11150), r²SCAN put the d states of Zn and Cd 1.6 to 3.2 eV too high.", "Energies are from the valence-band top, and states are counted down to −12 eV, or −17 for Zn 3d. A shell may have gaps between its marks, so its centre is a mean and needn't be a level. Weight in a distant band can pull a mark far out, and the centre too.", "The shares of the highest filled and the lowest empty state are means over any states that are degenerate with them. Those within 0.3 eV can differ, since a flatter band nearby can outweigh that state.", "The empty d shell of Ca is projected on for the shares, and not for the counts.", "The d shell of Ca is wide enough to take in part of the neighbours' states, so its weight in the filled states can be too high.", "The remaining notes are on the crystal's structure and ground state.", "The gap of a halide in r²SCAN is typically 25 to 35% too narrow, by our tests."], "caution": "Some of these results are doubtful; see the notes after them.", "values": {"filled_shells": {"Zn 3d": {"electrons_per_atom": 9.9, "centre_eV": -2.67, "lower_mark_eV": -4.0, "upper_mark_eV": -0.4}, "F 2p": {"electrons_per_atom": 5.8, "centre_eV": -1.82, "lower_mark_eV": -3.8, "upper_mark_eV": -0.5}}, "shares_within_0.3_eV_of_the_valence_band_top_percent": {"F 2p": 64, "Zn 3d": 34, "Ca 3d": 1, "the rest": 1}, "shares_within_0.3_eV_of_the_conduction_band_bottom_percent": {"F 2p": 7, "the rest": 92}, "shares_of_the_highest_filled_state_percent": {"F 2p": 66, "Zn 3d": 32, "the rest": 1}, "shares_of_the_lowest_empty_state_percent": {"F 2p": 6, "the rest": 94}}, "structure": {"origin_choice": 2, "cell": {"a": 7.161, "c": 6.854}, "sites": [["Ca", "4a", 0, 0.75, 0.125], ["Zn", "4b", 0, 0.25, 0.375], ["F", "16h", 0, 0.0639, 0.1788]], "relaxed_in": "r²SCAN", "starting_structure": "a calculated one from the Alexandria database"}, "ground_state": {"method": "r²SCAN", "program": "our DFT code", "energy_above_hull_meV_per_atom": 79, "magnetic_order": "none"}, "notes_on_the_results": {"notes": ["The rest of the states lies in shells that aren't named, such as most elements' outer s, or in no orbital, as between the atoms. At the conduction-band bottom it is so large that the named shells are a poor description. Most metals' empty p shells aren't projected on, so their neighbours' counts and shares take in part of that weight.", "The remaining notes are on the crystal's structure and ground state.", "Another structure of this formula, a measured one (COD 1529060) in space group I4_1/a, lies 66 meV per atom below the crystal."]}, "run_times": {"this_property": ["Our DFT code, r²SCAN single point with density of states, 2 runs (12 atoms, 5×5×5 k-mesh, 11×11×11 k-mesh for the density of states): 8 to 9 s each on 16 vCPUs (AMD EPYC).", "Of these, the runs added for the analysis of the shells (methods run: r²SCAN) used 2.1 vCPU-minutes.", "Of these, the runs added for the analysis of the band edges (methods run: r²SCAN) used 2.4 vCPU-minutes.", "A calculation may also rest on runs that weren't added for it."]}}